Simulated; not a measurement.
{"formula": "Hf4AgN2", "space_group": "Cmcm", "property": "electric field gradients and quadrupole couplings", "method": {"name": "r²SCAN", "program": "dft", "known_error": "In our tests on 74 crystals, 83 quadrupole couplings of various elements lay typically 10% from the measured ones, and within 25% four times in five, though small ones can be far off."}, "notes": ["The gradients are for atoms at rest. Vzz is the tensor's principal value of largest size. A coupling is the size of eQVzz/h, for the isotope's tabulated quadrupole moment Q (Stone, IAEA, INDC(NDS)-0833, 2021). A site's number counts its element's sites in the structure's order.", "Spin–orbit coupling is left out, which can move the gradients at and beside Hf. In our tests it moved some heavy elements' by next to nothing, and Bi's in Bi₂Se₃ by over half."], "caution": "Some of these results are doubtful; see the notes after them.", "structure": {"cell": {"a": 3.303, "b": 11.174, "c": 11.669}, "sites": [["Hf", "4a", 0, 0, 0], ["Hf", "4c", 0, 0.4176, 0.25], ["Hf", "8f", 0, 0.2592, 0.6041], ["Ag", "4c", 0, 0.1134, 0.25], ["N", "8f", 0, 0.3676, 0.0608]], "relaxed_in": "r²SCAN", "starting_structure": "a guess, made by putting other elements into a known structure and scaling its cell"}, "values": {"sites": {"Hf1": {"Vzz_1e21_V_per_m2": 8.86, "asymmetry": 0.36, "isotope": "177Hf", "quadrupole_coupling_size_MHz": 722, "highest_NQR_line_MHz": 153}, "Hf2": {"Vzz_1e21_V_per_m2": 10.0, "asymmetry": 0.61, "isotope": "177Hf", "quadrupole_coupling_size_MHz": 816, "highest_NQR_line_MHz": 168}, "Hf3": {"Vzz_1e21_V_per_m2": 5.63, "asymmetry": 0.81, "isotope": "177Hf", "quadrupole_coupling_size_MHz": 459, "highest_NQR_line_MHz": 91.5}, "Ag": {"Vzz_1e21_V_per_m2": 9.46, "asymmetry": 0.56}, "N": {"Vzz_1e21_V_per_m2": 0.44, "asymmetry": 0.96, "Vzz_axis": "along a", "isotope": "14N", "quadrupole_coupling_size_MHz": 0.216, "highest_NQR_line_MHz": 0.214}}}, "ground_state": {"method": "r²SCAN", "program": "dft", "energy_above_hull_meV_per_atom": 60, "magnetic_order": "none"}, "notes_on_the_results": {"notes": ["By Löwdin's projections, N's p orbital along the axis of Vzz holds 1.39 electrons, and the two across it 1.41 each on average. These counts move charge from anions to cations, so they compare only between sites with like neighbours, and to about 0.03 electron. In our tests an imbalance of under 0.2 electron followed the gradient poorly.", "At Hf1, Hf2, Hf3 and Ag, a coarser mesh of k-points may change the gradient by up to a quarter, or by 0.04 × 10²¹ V/m² where it is small.", "Where the asymmetry is near 1, Vzz's sign and axis say little."]}, "run_times": {"this_property": ["r²SCAN single point with electric field gradients, 2 runs (14 atoms): 18 s (450 k-points) and 43 s (882 k-points) on 16 vCPUs (Intel Xeon).", "r²SCAN single point (14 atoms, 450 k-points): 24 s on 16 vCPUs (Intel Xeon).", "Together these used 23 vCPU-minutes."]}}